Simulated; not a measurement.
{"formula": "Rb2RaCd2O4", "space_group": "C2/m", "property": "relaxed structure and formation energy", "method": {"name": "r²SCAN", "program": "dft", "known_error": "On oxides and halides in our tests, it missed measured formation enthalpies by 0.07 eV per atom and volumes by 1% on average."}, "notes": ["A learned potential took the relaxation's first steps, and DFT finished it. No distortion of lower symmetry was looked for, except any that an order of spins or orbitals brings, so the crystal may be unstable against one.", "The values with spin–orbit coupling rest on a further run, with no atom moved. All the others leave it out.", "The hull is built from a list of measured and predicted phases of these elements, in the same method. Most of those were relaxed by a learned potential and then loosely by DFT, which in a few left the potential's cell as it was.", "A label such as O1 counts that element's sites, in the structure's order.", "The formation energy is relative to bcc Rb, bcc Ra, hcp Cd and O₂ molecules.", "Our list of phases has no other structure of this formula, so none was compared.", "Nearly all the compounds of Ra from which the hull is built are copies of like elements' compounds, so a missing competing phase is likelier than usual.", "Radium has no stable isotope, so this crystal is radioactive.", "The gap of an oxide of Zn, Cd, In or tetravalent Sn in r²SCAN is often half the real one."], "values": {"formation_energy_eV_per_atom": -1.541, "energy_above_hull_meV_per_atom": 12, "cohesive_energy_eV_per_atom": 3.37, "band_gap_eV": 1.59, "gap_is_direct": false, "least_direct_gap_eV": 1.73, "density_g_per_cm3": 5.8, "volume_Å3_per_atom": 21.81, "magnetic_order": "none", "formation_energy_with_spin_orbit_eV_per_atom": -1.542, "band_gap_with_spin_orbit_eV": 1.51, "least_direct_gap_with_spin_orbit_eV": 1.68, "dimensions_of_bonding": 3, "is_polar": false, "nearest_neighbours_Å": {"Cd–O": 2.1, "Ra–O": 2.74, "Rb–O": 2.87}, "neighbours": {"Rb": "5 O (2 at 2.87 and 3 at 3.03 Å) [RbO₅ square pyramid]", "Ra": "6 O (2 at 2.74 and 4 at 2.78 Å) [RaO₆ octahedron, angles 79 to 101°]", "Cd": "4 O (1 at 2.10, 1 at 2.12 and 2 at 2.42 Å, the nearest two 155° apart) [CdO₄, with angles of 92, 102, 109 and 155°]", "O1": "3 Cd (1 at 2.12 and 2 at 2.42 Å), 1 Ra at 2.74 Å and 2 Rb at 3.03 Å", "O2": "1 Cd at 2.10 Å, 2 Ra at 2.78 Å and 3 Rb (2 at 2.87 and 1 at 3.03 Å)"}, "shortest_distances_of_other_pairs_Å": {"Cd–Cd": 3.17, "Ra–Cd": 3.51, "Rb–Cd": 3.67, "Rb–Ra": 3.92, "Rb–Rb": 3.95, "Ra–Ra": 3.95}, "lowest_mixture_of_other_formulas": [{"formula": "Rb2CdO2", "space_group": "Pbcn", "share_of_atoms": 0.556, "formation_energy_eV_per_atom": -1.246, "structure_is_from": "the Materials Project"}, {"formula": "RaCdO2", "space_group": "Pnma", "share_of_atoms": 0.444, "formation_energy_eV_per_atom": -1.938, "structure_is_by_analogy": true}], "energy_above_that_mixture_meV_per_atom": 12}, "structure": {"cell": {"a": 13.142, "b": 3.951, "c": 9.651, "beta": 128.43}, "sites": [["Rb", "4i", 0.1752, 0, 0.7786], ["Ra", "2a", 0, 0, 0], ["Cd", "4i", 0.3686, 0, 0.623], ["O", "4i", 0.2214, 0, 0.3445], ["O", "4i", 0.4398, 0, 0.1409]], "relaxed_in": "r²SCAN", "before_relaxation": {"source": "a guess, made by putting other elements into another crystal's structure, with its cell estimated from like compounds, by learned potentials and a fit to DFT's volumes", "space_group": "C2/m", "cell": {"a": 13.217, "b": 3.948, "c": 9.603, "beta": 128.33}, "sites": [["Rb", "4i", 0.1711, 0, 0.7736], ["Ra", "2a", 0, 0, 0], ["Cd", "4i", 0.367, 0, 0.6196], ["O", "4i", 0.2184, 0, 0.3408], ["O", "4i", 0.4444, 0, 0.1374]]}}, "notes_on_the_results": {"notes": ["Through its 6 O, Ra shares edges with 2 Ra and 4 Cd, and corners with 2 Cd. Through its 4 O, Cd shares edges with 2 Ra and 2 Cd, and corners with 1 Ra and 2 Cd (Cd–O–Cd 109°). That count leaves out Rb.", "The relaxed crystal is itself among the listed phases, one built by analogy with a form of Rb₂BaCd₂O₄.", "No moments survive from a start with parallel spins.", "The band gap is indirect, from the zone-boundary point k = (0.5, 0.5, 0) to Γ. The least direct gap lies at Γ. Here k is in the reciprocal axes of the conventional cell."]}, "run_times": {"relaxation_and_ground_state": ["The learned potential PET-MAD, first guess at the structure, which DFT may not use (9 atoms): 10 s on 4 vCPUs (AMD EPYC).", "r²SCAN single point, 3 runs (9 atoms): from 12 s (30 k-points) to 42 s (48 k-points, spin-polarised) on 4 vCPUs (Intel Xeon), summing to 77 s.", "r²SCAN relaxation (9 atoms, 48 k-points, 7 steps): 2.1 min on 4 vCPUs (Intel Xeon).", "r²SCAN single point with band energies, 2 runs (9 atoms, 48 k-points): 19 s (bands at 27 k-points) and 50 s (bands at 115 k-points) on 4 vCPUs (Intel Xeon).", "r²SCAN+SOC single point with band energies (9 atoms, 30 k-points, bands at 11 k-points): 28 s on 16 vCPUs (Intel Xeon).", "Together these used 26 vCPU-minutes."]}}